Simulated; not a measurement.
{"formula": "BiSb3Te6", "space_group": "Cm", "property": "Seebeck coefficient against doping and temperature", "of": {"carriers": "electrons"}, "method": {"name": "Boltzmann equation at a constant relaxation time, on r²SCAN's bands with spin–orbit coupling and without rVV10", "program": "The DFT code and BoltzTraP2 26.3.1", "known_error": "In our tests on six undoped semimetals at 300 K, it had the wrong sign in four, and missed the measured coefficients by 9 to 177 μV/K. In later tests with the DFT code on ScAs and WSi₂, whose bands overlap by over 1 eV, it had the right signs, and missed their small coefficients by up to 7 μV/K. In our tests on 18 doped crystals with gaps under 1 eV in r²SCAN, it missed 76 measured coefficients by 24 μV/K in the median, and nine in ten by under 100. Our checks add no k-points between the lines that a note describes, so a value can occasionally be off by several times what they show, above all where many bands cross near an edge, as in a supercell."}, "notes": ["Each mass is that of one parabolic band with as many electrons and the same conductivity or Seebeck coefficient. Those are of the electrons alone, and count the undoped crystal's own among them.", "The values without an axis are for grains of all orientations side by side. In so low a symmetry the axes are the conductivity's principal ones, which are found anew at each doping and temperature.", "While one sign of carrier conducts, the coefficient depends on how the relaxation time changes with energy, and not on its length. The second set of values has scattering in proportion to the density of states, which in doped crystals missed measurements by more, nearly always falling short, and sometimes had the wrong sign.", "Doping only moves the Fermi level in the static crystal's bands, which is crude at 10²¹ per cm³. Phonon drag and polarons are left out, and whether the crystal can be so doped or so heated isn't calculated.", "The remaining notes are on the crystal's structure and ground state.", "The ground state's two gaps alone don't show whether spin–orbit coupling has inverted the bands.", "Without spin–orbit coupling, the gap in r²SCAN+rVV10 of a compound of Pb, Bi or Po can be far wider than the real one, as it is in PbTe and Bi₂Te₃.", "With spin–orbit coupling a gap in r²SCAN+rVV10 is usually too narrow, unless the bands are inverted, so it needn't be nearer the real one than the gap without."], "caution": "Some of these results are doubtful; see the notes after them.", "structure": {"cell": {"a": 20.88, "b": 4.313, "c": 7.473, "beta": 96.87}, "sites": [["Bi", "2a", 0, 0, 0], ["Sb", "2a", 0.1931, 0, 0.3981], ["Sb", "2a", 0.4961, 0, 0.5022], ["Sb", "2a", 0.6881, 0, 0.8981], ["Te", "2a", 0.095, 0, 0.6962], ["Te", "2a", 0.2715, 0, 0.0896], ["Te", "2a", 0.4147, 0, 0.7988], ["Te", "2a", 0.5965, 0, 0.2028], ["Te", "2a", 0.7718, 0, 0.5937], ["Te", "2a", 0.9153, 0, 0.3132]], "relaxed_in": "r²SCAN+rVV10", "starting_structure": "a calculated one from the Alexandria database"}, "values": {"net_doping_per_cm3": [1e+18, 1e+19, 1e+20, 1e+21], "seebeck_coefficient_microvolt_per_K": {"300 K": [-92, -189, -56, -36], "600 K": [36, -46, -104, -62], "900 K": [31, 8, -112, -84]}, "seebeck_coefficient_with_scattering_by_density_of_states_microvolt_per_K": {"300 K": [-120, -101, -46, 9], "600 K": [-70, -95, -64, 21], "900 K": [-65, -71, -71, 24]}, "seebeck_coefficient_by_axis_microvolt_per_K": {"best conducting": {"300 K": [-126, -189, -55, -30], "600 K": [6, -70, -100, -54], "900 K": [8, -14, -111, -75]}, "second": {"300 K": [-105, -192, -58, -31], "600 K": [15, -65, -105, -54], "900 K": [10, -13, -116, -74]}, "third": {"300 K": [105, -162, -61, -62], "600 K": [204, 125, -119, -101], "900 K": [166, 143, -97, -131]}}, "conductivity_over_relaxation_time_1e18_per_ohm_m_s": {"300 K": [0.4, 1.6, 11, 59], "600 K": [2.9, 3.1, 11, 56], "900 K": [7.0, 7.0, 11, 52]}, "conductivity_over_relaxation_time_by_axis_1e18_per_ohm_m_s": {"best conducting": {"300 K": [0.55, 2.4, 16, 75], "600 K": [3.8, 4.2, 15, 71], "900 K": [9.0, 9.1, 15, 66]}, "second": {"300 K": [0.52, 2.2, 16, 71], "600 K": [3.8, 4.1, 15, 67], "900 K": [9.0, 9.1, 15, 63]}, "third": {"300 K": [0.13, 0.35, 2.2, 30], "600 K": [1.2, 1.0, 2.2, 28], "900 K": [3.0, 2.8, 3.0, 27]}}, "undoped_seebeck_coefficient_microvolt_per_K": {"300 K": 55, "600 K": 46, "900 K": 34}, "undoped_seebeck_coefficient_with_scattering_by_density_of_states_microvolt_per_K": {"300 K": -62, "600 K": -66, "900 K": -64}, "undoped_seebeck_coefficient_by_axis_microvolt_per_K": {"best conducting": {"300 K": 12, "600 K": 16, "900 K": 10}, "second": {"300 K": 40, "600 K": 25, "900 K": 13}, "third": {"300 K": 241, "600 K": 211, "900 K": 168}}, "undoped_conductivity_over_relaxation_time_1e18_per_ohm_m_s": {"300 K": 0.37, "600 K": 2.9, "900 K": 7.0}, "undoped_conductivity_over_relaxation_time_by_axis_1e18_per_ohm_m_s": {"best conducting": {"300 K": 0.48, "600 K": 3.8, "900 K": 9.0}, "second": {"300 K": 0.47, "600 K": 3.8, "900 K": 9.0}, "third": {"300 K": 0.15, "600 K": 1.2, "900 K": 3.0}}, "undoped_carriers_of_each_sign_per_cm3": {"300 K": 1e+18, "600 K": 1.1e+19, "900 K": 3.5e+19}, "fermi_level_above_the_conduction_band_bottom_eV": {"300 K": [-0.02, 0.04, 0.16, 0.5], "600 K": [-0.01, 0.01, 0.15, 0.48], "900 K": [0.01, 0.02, 0.12, 0.45]}, "conductivity_mass_in_electron_masses": {"300 K": [0.16, 0.17, 0.25, 0.48], "600 K": [0.22, 0.22, 0.27, 0.51], "900 K": [0.27, 0.28, 0.31, 0.54]}, "seebeck_mass_in_electron_masses": {"300 K": [0.39, 0.43, 0.41, 1.2], "600 K": [0.44, 0.44, 0.43, 1.1], "900 K": [0.47, 0.47, 0.5, 0.99]}, "highest_power_factor_over_relaxation_time_1e10_W_per_m_K2_s": {"300 K": 7.5, "600 K": 21, "900 K": 37}, "doping_at_that_power_factor_per_cm3": {"300 K": 9e+20, "600 K": 1e+21, "900 K": 1e+21}, "seebeck_coefficient_at_that_power_factor_microvolt_per_K": {"300 K": -37, "600 K": -63, "900 K": -84}, "with_a_coefficient_of_at_least_100_microvolt_per_K": {"highest_power_factor_over_relaxation_time_1e10_W_per_m_K2_s": {"300 K": 6.8, "600 K": 12, "900 K": 31}, "doping_at_that_power_factor_per_cm3": {"300 K": 2e+19, "600 K": 8e+19, "900 K": 5e+20}, "seebeck_coefficient_at_that_power_factor_microvolt_per_K": {"300 K": -137, "600 K": -114, "900 K": -100}}, "gap_of_these_bands_eV": 0.09}, "ground_state": {"method": "r²SCAN+rVV10", "program": "dft", "energy_above_hull_meV_per_atom": 0, "magnetic_order": "none"}, "notes_on_the_results": {"notes": ["The undoped crystal's own electrons and holes change the coefficient by 10 μV/K or more up to 10¹⁸ per cm³ at 300 K, up to 10¹⁹ at 600 K and up to 10²⁰ at 900 K, and the second set's often at heavier doping and lower temperature too. Those values, of which some even have their sign reversed, hang on the gap, and on giving electrons and holes the same relaxation time. r²SCAN usually makes a gap too narrow. HSE06 gives these bands a gap of 0.12 eV.", "The bands have a gap of 0.09 eV, against a gap of 0.38 eV without spin–orbit coupling. A narrow gap or an overlap can change much with the method, and these results with it.", "Within 0.3 eV of their bottom, the conduction bands have minima at a point near k = (0.36, 0, 0) (2 valleys). Here k is in the reciprocal axes of the conventional cell. Valleys with a barrier of under 15 meV between them count as one. Where two bands cross, the interpolation can make the crossing look like a valley.", "The sums count the calculated bands' states within 1.2 eV of the band edges, with BoltzTraP2's limit on the Fermi function's argument (fd._FD_XMAX) set to 60. For the second set, our script finds the mean squared velocity at each energy in bins of 0.005 meV, on up to eight randomly shifted k-meshes.", "BoltzTraP2 interpolated the bands from 2,733 k-points that symmetry leaves distinct, and misses further points near the edges by about 1 meV. The crystal's lattice planes lie up to 10.4 Å apart, so each k-point near a band edge was put on a line of 12 across the zone, at right angles to those planes. As a check, the sums were repeated with lines of half as many, and with a Fourier series that is smoother from one line to the next, and on a coarser mesh of the interpolated bands, each time with other random shifts. That changes the given tables of Seebeck coefficients and conductivities by 5% or less, with a coefficient's size taken as at least 86 μV/K and at most 500.", "The undoped values hang on the gap, and the coefficient above all on the assumption that electrons and holes have the same relaxation time. At 300, 600 and 900 K the two sets disagree even in its sign, so the bands alone don't settle it.", "The highest power factor is sought among the dopings of 10¹⁷ to 10²¹ per cm³ that give the coefficient the carriers' own sign, and leave the Fermi level within 0.5 eV of the gap. At 900 K it is still rising at one of those limits. At 300, 600 and 900 K its coefficient is under 100 μV/K in size, so the carriers' own conduction of heat would leave a poor thermoelectric."]}, "run_times": {"this_property": ["r²SCAN single point, 2 runs (10 atoms): 8 s (36 k-points) and 26 s (135 k-points) on 4 vCPUs (AMD EPYC).", "r²SCAN single point with band energies (10 atoms, 80 k-points, bands at 130 k-points): 25 s on 16 vCPUs (AMD EPYC).", "r²SCAN single point with band energies, 2 runs (10 atoms, 80 k-points): 21 s (bands at 15 k-points) and 23 s (bands at 5 k-points) on 4 vCPUs (AMD EPYC).", "r²SCAN+SOC single point with band energies, 15 runs (10 atoms, 60 k-points): from 48 s (bands at 40 k-points) to 30 min (bands at 226 k-points) on 16 vCPUs, summing to 80 min.", "BoltzTraP2, band interpolation and Boltzmann transport, 3 runs (10 atoms, 20 bands): from 2.5 min (2,273 irreducible k-points) to 3.8 min (2,733 irreducible k-points) on 16 vCPUs, summing to 9.0 min.", "BoltzTraP2, band interpolation and Boltzmann transport (10 atoms, 20 bands, 2,733 irreducible k-points): 95 s on 4 vCPUs (AMD EPYC).", "BoltzTraP2, band interpolation and search for valleys (10 atoms, 20 bands, 709 irreducible k-points): 26 s on 4 vCPUs (Intel Xeon).", "Together these used 24 vCPU-hours."]}}